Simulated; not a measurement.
{"title": "On ZnF₂(110), Al(CH₃)₃ hands one CH₃ to one Zn atom, and leaves with one of the surface's halogen atoms", "sort": "barrier of a ligand exchange", "process": "A model of a step in thermal atomic layer etching. Materials and reagents are varied systematically, so this pair needn't be a known or workable etch.", "equation": "F* + Al(CH₃)₃ → CH₃* + AlF(CH₃)₂", "notation": "A star marks what is bound to the surface. Each gas is the one written molecule, though some would condense or form dimers, as those of Al and Ga do strongly.", "surface": "ZnF₂(110). The reacting atom is one of the top Zn atoms, chosen for its low coordination. It starts with 5 F as neighbours, of which no F is terminal. Only paths that hand the ligand to that atom were searched.", "series": [{"series": "On fluorides and fluorinated surfaces, Al(CH₃)₃ hands one CH₃ to a metal atom, and leaves with one of the surface's halogen atoms", "what_changes": "the surface", "here": "ZnF₂(110)"}, {"series": "On surfaces of ZnF₂, Al(CH₃)₃ hands one CH₃ to a metal atom, and leaves with one of the surface's halogen atoms", "what_changes": "the face or the site", "here": "ZnF₂(110)"}, {"series": "On the (110) face of a rutile difluoride, Al(CH₃)₃ hands one CH₃ to a metal atom, and leaves with one of the surface's halogen atoms", "what_changes": "the compound", "here": "ZnF₂"}, {"series": "On ZnF₂(110), a reagent hands one CH₃ to one Zn atom, and leaves with one of the surface's halogen atoms", "what_changes": "the reagent", "here": "Al(CH₃)₃"}, {"series": "On ZnF₂(110), M(CH₃)₃ hands one CH₃ to one Zn atom, and leaves with one of the surface's halogen atoms", "what_changes": "the central atom M", "here": "Al"}, {"series": "On ZnF₂(110), a compound of Al hands one CH₃ to one Zn atom, and leaves with one of the surface's halogen atoms", "what_changes": "the ligands that stay", "here": "Al(CH₃)₃"}, {"series": "On ZnF₂(110), Al(CH₃)₂L hands one L to one Zn atom, and leaves with one of the surface's halogen atoms", "what_changes": "the ligand L", "here": "CH₃"}, {"series": "On ZnF₂(110), Al(CH₃)₃ hands one CH₃ after another to one Zn atom", "what_changes": "the number that the atom has already", "here": 0}, {"series": "On ZnF₂(110), AlL₃ hands one L to one Zn atom, and leaves with one of the surface's halogen atoms", "what_changes": "the ligand L", "here": "CH₃"}], "method": {"slab": "The slab was cut from the crystal, at r²SCAN+rVV10's lattice, as a stoichiometric and nonpolar one whose ending the learned potential PET-MAD chose. Both its sides were relaxed in r²SCAN+rVV10 before its lowest atoms were held. For this record DFT relaxed all but the 40 held atoms of the slab's 144 (Zn₄₈F₉₆), in a periodic cell of 13.24 by 14.13 Å at 62° (1.65 nm²) that is 27.5 Å high.", "dft": "Plane-wave PAW DFT, with a cutoff of 570 eV (around which the plane waves fade out), the Γ point alone, Gaussian smearing of 0.02 eV and a dipole correction. Each gas is one molecule in a box, at the same cutoff. Structures were converged on r²SCAN+rVV10's own forces, to 0.03 eV/Å unless a doubt says otherwise, by our optimiser, in which a learned potential only chooses the next point. Each energy is then a single point with a search for lower electronic states, magnetic ones included. The values in HSE06-D3(BJ), rev-vdW-DF2, RPBE and ωB97M-V are such single points on r²SCAN+rVV10's structures, and not those methods' own minima or saddles. RPBE has no dispersion term, so can put a state that dispersion binds, as it does a large adsorbed molecule, far too high.", "search": "Paths were searched with the potential PET-MAD (PET-MAD-S 1.6, learned from r²SCAN without spin), with D3(BJ) added. From 48 choices of reacting atoms it relaxed 203 poses with the bonds half made, tried to climb from 42 of them to saddles, and drove the bonds from 20 other starts, and found 23 paths, repeats included. The choices were of these sorts: Al goes to a bridging F that isn't bonded to that Zn atom; Al goes to a bridging F of the same Zn atom. 5 of the lowest paths were then tried in DFT. The record gives one that runs downhill from the gas if there is one, and otherwise the lowest, preferring those without side reactions. A lower path, or another reaction altogether, may exist. Any barrier between the gas and the path's start wasn't searched for in DFT. Where a path's products lie above its saddle, it was ranked mostly by their energy in the potential. The potential also searched for deeper bound states, from about 30 starts in which the ligand had already passed.", "warnings": "The optimiser's points go through the program's interface for dynamics, which can warn of a trajectory's energy whenever the search jumps to an unrelated structure. A real change of electronic state at a given structure shows against its single point, and is then listed as a doubt."}, "known_errors": ["This sort missed our check against the temperatures at which chlorosilanes begin to exchange Cl for F on fluoride powders, which tests only an order. Over 14 cases, the path's highest point over the free reagent in r²SCAN+rVV10 put 16 of 22 like pairs (73%) in the measured order, where the mark was 75% and chance gives 50%. No other reagent or sort of surface was tested. Si(CH₃)₄, which doesn't react, lay above SiCl₄ on 5 of the 5 fluorides that have both values, where the mark was 5 of 6. No single step's measured barrier was found.", "A search with twice the effort and another seed led DFT to a highest saddle or a product over 0.1 eV lower in 8 of 28 repeated cases (by up to 1.19 eV), and to another sort of outcome in 3. On bare oxides alone, it found a lower one in 4 of 7. A finer k-mesh changed 14 cases' energies by 0.003 eV on average (0.4% of their mean size), and by at most 0.01.", "Molecules and crystals passed our check of the changes between like cases, against measured or tabulated enthalpies, which include the vibrations that these energies lack. r²SCAN+rVV10's mean errors, with their shares of the enthalpies' mean size, were 0.17 eV (5%) for 19 sublimations of halides, 0.10 eV (9%) for 13 gaseous dimers and adducts, 0.31 eV (33%) for 9 gas reactions that each exchange two to four F for Cl (half of it from InF₃ alone) and 0.33 eV (35%) for 4 reactions that form gaseous acetylacetonates. In the first two groups its values mostly lie above the enthalpies. On r²SCAN+rVV10's structures the four shares were 4, 8, 50 and 52% in HSE06-D3(BJ); 11, 10, 39 and 46% in rev-vdW-DF2; 43, 42, 41 and 53% in RPBE; 4, 5, 35 and 24% in ωB97M-V.", "Energies are electronic ones, extrapolated to no smearing, with no zero-point, thermal or entropy terms and no spin–orbit coupling. They hold for this slab and coverage, and the slab's size wasn't varied for this case."], "doubts": ["Some of these results are doubtful; see the notes after them."], "reacting_bonds": {"site_and_mechanism": "Al goes to a bridging F that isn't bonded to that Zn atom", "bonds_to_form": ["C150–Zn43", "Al145–F134"], "bonds_to_break": ["Al145–C150"]}, "outcome": "No saddle was found on this path. The atoms were dragged into the product's bonding, and fell out of it when they were let go. So as far as it was followed, this path needs only the rise to the products apart. The rest of the way to the gas wasn't calculated. Off this path, a larger rise is the leaving molecule's desorption (with any later settling of the surface), after the exchange, from the most strongly bound state that a separate search found.", "values": [{"quantity": "rise with no saddle", "definition": "The energy of the products apart less that of the adsorbed complex. r²SCAN+rVV10 found no saddle on the way. The other methods didn't test for one.", "eV": {"HSE06-D3(BJ)": 1.7, "rev-vdW-DF2": 1.34, "RPBE": 0.19, "ωB97M-V": 1.84}}, {"quantity": "adsorption energy", "definition": "The energy of the adsorbed complex less that of the reactants apart. It's negative where the gas binds. That state is a chemically bound adduct, with Al145–F131 formed. Only places near the reacting sites were searched.", "eV": {"r²SCAN+rVV10": -1.81, "HSE06-D3(BJ)": -1.57, "rev-vdW-DF2": -1.38, "RPBE": -0.08, "ωB97M-V": -1.68}, "agreement": "The slab's 4 methods with dispersion agree on the sign, and span 0.43 eV, or 24% of r²SCAN+rVV10's value. RPBE, without dispersion, has the same sign as r²SCAN+rVV10."}, {"quantity": "reaction energy", "definition": "The energy of the products apart less that of the reactants apart. It's negative where the step releases energy. The surface after was relaxed from this path's end, and may not be in its lowest form.", "eV": {"r²SCAN+rVV10": 0.13, "HSE06-D3(BJ)": 0.13, "rev-vdW-DF2": -0.05, "RPBE": 0.11, "ωB97M-V": 0.17}, "agreement": "The slab's 4 methods with dispersion disagree on the sign, and span 0.22 eV, or 169% of r²SCAN+rVV10's value. RPBE, without dispersion, has the same sign as r²SCAN+rVV10."}, {"quantity": "reaction energy once the surface has settled", "definition": "The same equation's energy, with the surface after in the lowest form that a separate search found for the ligand on that atom. It was relaxed by DFT, at a cutoff of 570 eV throughout, and no path to it was calculated. This record's doubts don't cover that form. In that form the metal atom has moved by 1.6 Å, and the value includes that.", "eV": {"r²SCAN+rVV10": 0.03, "rev-vdW-DF2": -0.37, "RPBE": -0.65, "HSE06-D3(BJ)": -0.12, "ωB97M-V": -0.01}, "agreement": "The slab's 4 methods with dispersion lie on both sides of zero, and span 0.40 eV."}, {"quantity": "energy of the deepest bound state that a separate search found", "definition": "From the reactants apart. The potential proposed it, and DFT relaxed it. The way into it wasn't calculated. In it the exchange is done, and the molecule that is to leave is still adsorbed.", "eV": {"r²SCAN+rVV10": -2.15, "HSE06-D3(BJ)": -1.99, "rev-vdW-DF2": -1.91, "RPBE": -0.87, "ωB97M-V": -2.01}, "agreement": "The slab's 4 methods with dispersion agree on the sign, and span 0.24 eV, or 11% of r²SCAN+rVV10's value. RPBE, without dispersion, has the same sign as r²SCAN+rVV10."}, {"quantity": "rise from that state", "definition": "The energy of the leaving gas and the surface after the step, less that state's. It is the leaving molecule's desorption (with any later settling of the surface), after the exchange, from the most strongly bound state that a separate search found. It matters only if the molecule reaches that state. The other values count from the path's own states.", "eV": {"r²SCAN+rVV10": 2.28, "HSE06-D3(BJ)": 2.13, "rev-vdW-DF2": 1.86, "RPBE": 0.98, "ωB97M-V": 2.18}, "agreement": "The slab's 4 methods with dispersion span 0.42 eV, or 18% of r²SCAN+rVV10's value."}], "notes": ["DFT also converged a saddle of a proposed path, at -1.69 eV from the reactants apart, which isn't on the path that is given."], "states": {"about": "All of these are r²SCAN+rVV10's, unless a key names another method. An atom's number is its place in the cell, and a bonded neighbour is any atom within about 1.3 times the sum of the covalent radii, which at a saddle can be a mere contact. Energies count from the surface before the step, with any arriving gas far away. Stiff vibrations are the harmonic ones above 1300 cm⁻¹, of the atoms around the reacting bonds alone. A slab's gap and edges are those of the whole thin slab at its k-points, surface states and underside included, so they aren't the material's own. Where a molecule has no bound empty level, its LUMO is a state of its box. The dipole is the whole cell's, and is positive where its positive end is on top.", "in_order": [{"state": "the surface before the step", "is": "a minimum", "bonded_neighbours_Å": {"Zn43": "F87 1.96, F100 2.00, F97 2.00, F120 2.00, F123 2.00", "F134": "Zn36 1.93, Zn38 1.93"}, "bader_charges_e": {"Zn43": 1.52, "F134": -0.75}, "gap_eV": {"r²SCAN+rVV10": 3.8, "HSE06-D3(BJ)": 5.56}, "band_edges_from_the_vacuum_eV": {"r²SCAN+rVV10": {"highest_filled": -8.33, "lowest_empty": -4.53}, "HSE06-D3(BJ)": {"highest_filled": -9.63, "lowest_empty": -4.06}}, "dipole_e_Å": -0.01}, {"state": "the arriving gas", "is": "a molecule of AlC₃H₉", "lengths_Å": {"Al145–C150": 1.95}, "stiff_vibrations_per_cm": [1442, 1447, 3005, 3070, 3099], "bonded_neighbours_Å": {"Al145": "C146 1.95, C150 1.95, C154 1.95", "C150": "H152 1.09, H151 1.09, H153 1.10, Al145 1.95"}, "bader_charges_e": {"Al145": 2.35, "C150": -0.75}, "homo_lumo_gap_eV": {"r²SCAN+rVV10": 5.76, "HSE06-D3(BJ)": 6.42}}, {"state": "the adsorbed complex", "is": "a minimum off the path, the lowest that was found with the gas whole, which may lie at another site", "energy_eV": -1.81, "lengths_Å": {"Al145–C150": 1.95, "Al145–F131": 1.82, "C146–Zn44": 2.14}, "stiff_vibrations_per_cm": [1449, 1452, 3010, 3079, 3082], "bonded_neighbours_Å": {"Zn44": "F123 2.05, F103 2.10, F126 2.10, F91 2.11, F100 2.11, C146 2.14", "F131": "Al145 1.82, Zn24 2.11", "Al145": "F131 1.82, C150 1.95, C154 2.00, C146 2.09", "C146": "H149 1.09, H147 1.10, H148 1.10, Al145 2.09, Zn44 2.14", "C150": "H153 1.09, H152 1.09, H151 1.09, Al145 1.95"}, "bader_charges_e": {"Zn44": 1.41, "F131": -0.87, "Al145": 2.44, "C146": -0.74, "C150": -0.73, "sum over the atoms from the gas": 0.32}, "gap_eV": {"r²SCAN+rVV10": 2.63, "HSE06-D3(BJ)": 3.71}, "dipole_e_Å": 0.24, "other_bonds_since_the_reactants": "Zn44–C146 and F131–Al145 formed, and Zn26–F131 parted"}, {"state": "the path's start", "is": "a minimum", "energy_eV": -1.54, "lengths_Å": {"C150–Zn43": 1.99, "Al145–F134": 1.79, "Al145–C150": 2.38}}, {"state": "the path's end", "is": "no minimum, but the point to which the atoms were dragged", "energy_eV": -0.22, "lengths_Å": {"C150–Zn43": 1.96, "Al145–F134": 1.67, "Al145–C150": 3.3}, "other_bonds_since_the_reactants": "Zn36–F134, Zn38–F134 and Zn43–F87 parted"}, {"state": "the surface after the step", "is": "a minimum", "lengths_Å": {"C150–Zn43": 1.95}, "stiff_vibrations_per_cm": [1452, 1456, 3027, 3099, 3118], "bonded_neighbours_Å": {"Zn43": "C150 1.95, F97 2.15, F100 2.15, F87 2.19, F120 2.26, F123 2.26", "C150": "H153 1.09, H151 1.09, H152 1.09, Zn43 1.95"}, "bader_charges_e": {"Zn43": 1.21, "C150": -0.34}, "gap_eV": {"r²SCAN+rVV10": 1.9, "HSE06-D3(BJ)": 2.92}, "band_edges_from_the_vacuum_eV": {"r²SCAN+rVV10": {"highest_filled": -6.45, "lowest_empty": -4.56}, "HSE06-D3(BJ)": {"highest_filled": -7.03, "lowest_empty": -4.11}}, "dipole_e_Å": -0.04}, {"state": "the leaving gas", "is": "a molecule of AlC₂H₆F", "lengths_Å": {"Al145–F134": 1.66}, "bonded_neighbours_Å": {"F134": "Al145 1.66"}, "bader_charges_e": {"F134": -0.89, "Al145": 2.41}, "homo_lumo_gap_eV": {"r²SCAN+rVV10": 6.15, "HSE06-D3(BJ)": 6.69}}]}, "structures": {"about": "Positions in Å of the reacting groups and the atoms that hold them, with the vacuum along +z. The minima and saddles are r²SCAN+rVV10's. The slab is periodic in its plane, so two bonded atoms may be printed a cell apart.", "the path's start": "Zn36 6.66 4.59 13.86; Zn38 6.66 7.88 13.86; Zn43 10.08 6.25 14.13; F87 9.89 6.24 12.02; F97 11.23 4.56 13.75; F100 11.24 7.93 13.74; F120 8.64 4.52 13.89; F123 8.64 7.96 13.86; F134 6.78 6.22 15.34; Al145 7.45 6.18 17.01; C146 7.12 7.86 17.93; H147 7.23 8.74 17.30; H148 6.11 7.88 18.34; H149 7.80 7.96 18.78; C150 9.64 6.27 16.07; H151 9.12 5.31 16.19; H152 9.03 7.19 16.15; H153 10.45 6.33 16.80; C154 7.25 4.44 17.82; H155 6.20 4.21 18.02; H156 7.64 3.61 17.23; H157 7.77 4.42 18.79", "the surface after the step": "Zn36 6.65 4.48 13.71; Zn38 6.65 8.00 13.71; Zn43 10.03 6.24 14.21; F87 9.86 6.24 12.02; F97 11.24 4.54 13.69; F100 11.24 7.94 13.69; F120 8.60 4.53 13.87; F123 8.60 7.96 13.86; C150 9.94 6.24 16.16; H151 9.48 5.33 16.54; H152 9.37 7.09 16.53; H153 10.96 6.30 16.56", "the deeper bound state": "Zn43 10.01 6.24 14.18; Zn48 16.54 6.24 13.94; F87 9.85 6.24 12.03; F97 11.28 4.55 13.67; F100 11.27 7.94 13.67; F120 8.62 4.54 13.90; F123 8.62 7.94 13.91; F130 13.55 6.24 15.21; F134 16.19 6.23 15.86; Al145 14.62 6.25 16.71; C146 14.41 4.54 17.60; H147 14.94 4.55 18.56; H148 13.36 4.30 17.82; H149 14.80 3.69 17.03; C150 10.17 6.22 16.13; H151 10.81 5.39 16.45; H152 9.19 6.10 16.61; H153 10.61 7.15 16.50; C154 14.45 7.98 17.58; H155 13.41 8.23 17.81; H156 15.00 7.98 18.52; H157 14.83 8.81 16.97"}, "notes_on_the_results": {"doubts": ["Another proposed path, which might be lower, came to nothing in DFT. A fragment took another site first.", "In the adsorbed complex, from which the rise with no saddle counts, the gas is bonded to Zn44 and F131 and not to the reacting site. In r²SCAN+rVV10 0.27 eV of that value is its move from there to the path's start."]}, "run_times": ["search for a molecule's low forms with the learned potential OrbMol-v2, 2 runs (10 to 13 atoms): 18 s each on 8 vCPUs (AMD EPYC).", "search for the step's paths with the learned potential PET-MAD and D3(BJ) (157 atoms): 7,898 s on 16 vCPUs (AMD EPYC).", "r²SCAN+rVV10 relaxation, with the learned potential PET-MAD choosing the steps, 13 runs (144 to 157 atoms): 42 to 511 s each on 16 vCPUs (AMD EPYC, Intel Xeon).", "r²SCAN+rVV10 single point, with a search for lower electronic states, 15 runs (144 to 157 atoms): 76 to 276 s each on 16 vCPUs (AMD EPYC, Intel Xeon).", "r²SCAN+rVV10 relaxation of a molecule in the DFT code, with the learned potential PET-MAD choosing the steps, 3 runs (10 to 13 atoms): 21 to 53 s each on 8 vCPUs (AMD EPYC, Intel Xeon).", "r²SCAN+rVV10 single point of a molecule in the DFT code, with a search for lower electronic states, 5 runs (10 to 13 atoms): 26 to 56 s each on 8 vCPUs (AMD EPYC, Intel Xeon).", "r²SCAN+rVV10 search for saddles and their ends in the DFT code, with the learned potential PET-MAD choosing the steps (157 atoms): 12,209 s on 16 vCPUs (AMD EPYC).", "rev-vdW-DF2 single point of a molecule in the DFT code, with a search for lower electronic states, 4 runs (10 to 13 atoms): 19 to 33 s each on 8 vCPUs (AMD EPYC, Intel Xeon).", "RPBE single point of a molecule in the DFT code, with a search for lower electronic states, 4 runs (10 to 13 atoms): 11 to 28 s each on 8 vCPUs (AMD EPYC, Intel Xeon).", "HSE06-D3(BJ) single point of a molecule in the DFT code, with a search for lower electronic states, 4 runs (10 to 13 atoms): 29 to 46 s each on 8 vCPUs (AMD EPYC, Intel Xeon).", "ωB97M-V single point of a molecule in the DFT code, with a search for lower electronic states, 2 runs (10 to 13 atoms): 118 to 127 s each on 8 vCPUs (AMD EPYC, Intel Xeon).", "rev-vdW-DF2 single point, with a search for lower electronic states, 4 runs (144 to 157 atoms): 45 to 139 s each on 16 vCPUs (AMD EPYC, Intel Xeon).", "RPBE single point, with a search for lower electronic states, 4 runs (144 to 157 atoms): 37 to 113 s each on 16 vCPUs (AMD EPYC, Intel Xeon).", "HSE06-D3(BJ) single point, with a search for lower electronic states, 2 runs (144 to 157 atoms): 18 to 19 s each on one H100.", "ωB97M-V single point, with a search for lower electronic states, 3 runs (144 to 147 atoms): 36 to 51 s each on one H200.", "rev-vdW-DF2 single points on 2 structures in the DFT code, with a search for lower electronic states (157 atoms): 533 s on 16 vCPUs (Intel Xeon).", "RPBE single points on 2 structures in the DFT code, with a search for lower electronic states (157 atoms): 102 s on 16 vCPUs (AMD EPYC).", "HSE06-D3(BJ) single points on 2 structures in the DFT code, with a search for lower electronic states (157 atoms): 907 s on 16 vCPUs (AMD EPYC).", "ωB97M-V single points on 2 structures in the DFT code, with a search for lower electronic states (157 atoms): 9,469 s on 16 vCPUs (Intel Xeon).", "r²SCAN+rVV10 force constants by finite differences in the DFT code, 3 runs (144 to 157 atoms): 554 to 1,975 s each on 16 vCPUs (AMD EPYC, Intel Xeon).", "r²SCAN+rVV10 force constants by finite differences in the DFT code, 2 runs (10 to 13 atoms): 181 to 297 s each on 8 vCPUs (AMD EPYC, Intel Xeon).", "search for bound states with the learned potential PET-MAD and D3(BJ) (157 atoms): 275 s on 16 vCPUs (Intel Xeon).", "ωB97M-V single point, with a search for lower electronic states (157 atoms): 41 s on one H100.", "HSE06-D3(BJ) single point, with a search for lower electronic states, 2 runs (144 to 147 atoms): 18 s each on one H200.", "search for low forms with the learned potential PET-MAD and D3(BJ) (147 atoms): 1,971 s on 16 vCPUs (AMD EPYC).", "r²SCAN+rVV10 relaxation of a molecule in the DFT code, with the learned potential OrbMol-v2 choosing the steps, 2 runs (10 to 13 atoms): 20 to 28 s each on 16 vCPUs (AMD EPYC).", "a run of the DFT code that needed more memory, 2 runs (10 to 13 atoms): 31 to 49 s each on 8 vCPUs (AMD EPYC).", "ωB97M-V single point of a molecule in the DFT code, with a search for lower electronic states, 2 runs (10 to 13 atoms): 19 s each on one H200."]}